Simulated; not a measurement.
{"formula": "Tl2Cr2TaSe6", "space_group": "C2/m", "property": "relaxed structure and formation energy", "method": {"name": "r²SCAN+rVV10", "program": "our DFT code"}, "notes": ["A learned potential took the relaxation's first steps, and DFT finished it. No distortion of lower symmetry was looked for, except any that an order of spins or orbitals brings, so the crystal may be unstable against one.", "The values with spin–orbit coupling rest on a further run, with no atom moved and the spins started along c. All the others leave it out. In our tests on six compounds, our DFT code and VASP differed by 0.01 eV per atom on average in the coupling's effect on the formation energy.", "The hull is built from a list of measured and predicted phases of these elements, in the same method. Most of those were relaxed by a learned potential and then loosely by DFT, which in a few left the potential's cell as it was.", "In our tests the cohesive energies of 22 transition metals missed by 0.4 eV per atom on average, and a compound carries its elements' errors in proportion.", "Without spin–orbit coupling, which lowers free atoms of Tl, Pb, Bi and Po, the cohesive energy is too high.", "A label such as Se1 counts that element's sites, in the structure's order.", "Our list of phases has no other structure of this formula, so none was compared.", "r²SCAN+rVV10 can give a metal moments that are too large, or that the real one lacks, and can choose the wrong order."], "caution": "Some of these results are doubtful; see the notes after them.", "structure": {"cell": {"a": 6.473, "b": 11.073, "c": 7.948, "beta": 105.06}, "sites": [["Tl", "4g", 0, 0.1619, 0], ["Cr", "4h", 0, 0.3311, 0.5], ["Ta", "2c", 0, 0, 0.5], ["Se", "4i", 0.2821, 0, 0.3155], ["Se", "8j", 0.2321, 0.1666, 0.6875]], "relaxed_in": "r²SCAN+rVV10", "before_relaxation": {"source": "a calculated one from the Alexandria database", "space_group": "C2/m", "cell": {"a": 6.334, "b": 10.972, "c": 8.321, "beta": 104.25}, "sites": [["Tl", "4g", 0, 0.1633, 0], ["Cr", "4h", 0, 0.3317, 0.5], ["Ta", "2c", 0, 0, 0.5], ["Se", "4i", 0.2816, 0, 0.3176], ["Se", "8j", 0.2296, 0.1697, 0.6837]]}}, "values": {"formation_energy_eV_per_atom": -0.715, "energy_above_hull_meV_per_atom": 73, "cohesive_energy_eV_per_atom": 4.06, "band_gap_eV": 0.0, "states_at_fermi_level_per_eV_per_atom": 0.15, "unenhanced_sommerfeld_coefficient_mJ_per_K2_per_mol_of_atoms": 0.36, "density_g_per_cm3": 7.05, "volume_Å3_per_atom": 25.01, "magnetic_order": "ferromagnetic", "kind_of_order_is_decided_in_this_method": false, "net_moment_μB_per_formula_unit": 7.0, "formation_energy_with_spin_orbit_eV_per_atom": -0.69, "band_gap_with_spin_orbit_eV": 0.0, "states_at_fermi_level_with_spin_orbit_per_eV_per_atom": 0.22, "dimensions_of_bonding": 3, "is_polar": false, "nearest_neighbours_Å": {"Cr–Se": 2.56, "Ta–Se": 2.59, "Tl–Se": 3.22}, "neighbours": {"Tl": "6 Se (2 at 3.22, 2 at 3.23 and 2 at 3.25 Å) and 3 Tl (1 at 3.59 and 2 at 3.78 Å)", "Cr": "6 Se (4 at 2.56 and 2 at 2.58 Å) [CrSe₆ octahedron, angles 86 to 93°]", "Ta": "6 Se (4 at 2.59 and 2 at 2.62 Å) [TaSe₆ octahedron, angles 86 to 94°]", "Se1": "2 Cr at 2.56 Å, 1 Ta at 2.62 Å and 2 Tl at 3.23 Å", "Se2": "2 Cr at 2.56 and 2.58 Å, 1 Ta at 2.59 Å and 2 Tl at 3.22 and 3.25 Å"}, "shortest_distances_of_other_pairs_Å": {"Cr–Ta": 3.67, "Cr–Cr": 3.7}, "lowest_mixture_of_other_formulas": [{"formula": "TlCr3Se5", "space_group": "C2/m", "share_of_atoms": 0.545, "formation_energy_eV_per_atom": -0.804, "structure_is_from": "the Materials Project"}, {"formula": "Tl3TaSe4", "space_group": "I-43m", "share_of_atoms": 0.242, "formation_energy_eV_per_atom": -0.677, "structure_is_from": "the Materials Project"}, {"formula": "TlTa2Se4", "space_group": "Imm2", "share_of_atoms": 0.212, "formation_energy_eV_per_atom": -0.871, "structure_is_by_analogy": true}], "energy_above_that_mixture_meV_per_atom": 73}, "notes_on_the_results": {"notes": ["The states at the Fermi level are averaged over about 0.1 eV. Its bands overlap so little that this average may be what gives it most of them, so they and the Sommerfeld coefficient are only rough.", "Through its 6 Se, Tl shares edges with 3 Tl, 4 Cr and 2 Ta, and corners with 4 Cr and 2 Ta. Through its 6 Se, Cr shares edges with 4 Tl, 3 Cr and 3 Ta, and corners with 4 Tl. Through its 6 Se, Ta shares edges with 4 Tl and 6 Cr, and corners with 4 Tl.", "The formation energy is relative to hcp Tl, antiferromagnetic bcc Cr, bcc Ta and trigonal Se.", "The magnetic order is undecided, since an order that lay near or below parallel spins in rougher runs has no final run on this structure.", "A distortion to a lower symmetry strains the crystal by up to 1.7% and shifts atoms by up to 0.05 Å, which is averaged out in the structure that is given. Before that averaging, Cr has 6 Se at 2.55 to 2.59 Å.", "It has no gap, as the valence and conduction bands overlap, by at least 0.14 eV.", "With spin–orbit coupling it has no gap, as the valence and conduction bands, of both spins together, overlap by at least 0.14 eV. Without it there is none, as they overlap by at least 0.14 eV. The two overlaps come from different k-points, so a change in them needn't all be the coupling's.", "Its bands, in r²SCAN+rVV10, touch or overlap only slightly, and that functional can close a real gap."], "on_the_method": {"known_error": "On compounds with a large volume per atom in our tests, it missed measured formation enthalpies by 0.06 eV per atom and volumes by 1.7% on average. Its competing phases and elements may have used any of our builds. Put on one zero, their energies agreed within 0.13 meV per atom in nine of ten, but about one magnetic run in fifty ended in another state."}}, "run_times": {"relaxation_and_ground_state": ["The learned potential PET-OMat, first guess at the structure, which DFT may not use (11 atoms): 12 s on 4 vCPUs (AMD EPYC).", "Our DFT code, r²SCAN+rVV10 single point (11 atoms, 45 k-points, spin-polarised): 22 s on 4 vCPUs (Intel Xeon).", "Our DFT code, r²SCAN+rVV10 single point, 19 runs: from 6 s (11 atoms, 160 k-points, light settings) to 1.8 min (22 atoms, 96 k-points, spin-polarised, light settings) on 16 vCPUs (Intel Xeon), summing to 16 min.", "Our DFT code, r²SCAN+rVV10 relaxation, 9 runs (spin-polarised): from 48 s (11 atoms, 360 k-points, 3 steps) to 4.7 min (22 atoms, 72 k-points, 14 steps) on 16 vCPUs (Intel Xeon), summing to 22 min.", "Our DFT code, r²SCAN+rVV10 single point with band energies, 5 runs (11 atoms, 384 k-points, spin-polarised): from 49 s (bands at 30 k-points) to 97 s (bands at 480 k-points) on 16 vCPUs (Intel Xeon), summing to 5.2 min.", "Our DFT code, r²SCAN+rVV10 single point with density of states (11 atoms, 75 k-points, 600-point k-mesh for the density of states, spin-polarised): 60 s on 16 vCPUs (Intel Xeon).", "Our DFT code, r²SCAN+rVV10+SOC single point with density of states (11 atoms, 75 k-points, 600-point k-mesh for the density of states): 9.1 min on 16 vCPUs (Intel Xeon).", "Our DFT code, r²SCAN+rVV10+SOC single point with band energies (11 atoms, 75 k-points, bands at 22 k-points): 43 s on 16 vCPUs (Intel Xeon).", "Together these used 14 vCPU-hours."]}}